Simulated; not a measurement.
{"formula": "Y2Ni4RhGe3", "space_group": "P-4m2", "property": "Bader charges", "method": {"name": "r²SCAN, with Bader's analysis of the density", "program": "our DFT code", "known_error": "In our tests on over 100 crystals, our DFT code's and VASP's mean charges of an element differed by 0.01 e in the median, and by about 0.3 e at most, in perchlorates, where our DFT code's match a calculation with all the electrons."}, "notes": ["Sites are numbered by element in the order of the structure's list, and are given only where an element's atoms differ by 0.05 e or more.", "A Bader charge is not an oxidation state: in a salt it's usually smaller, and in an alloy it also counts how the atoms share the space.", "Our own script averages the atoms' charges, and gives any maximum of the density on a bond between two like atoms of a non-metal or metalloid to those atoms.", "Electrons between the atoms, as in an electride, count as an atom's unless the density has a maximum there."], "structure": {"cell": {"a": 3.96, "c": 10.017}, "sites": [["Y", "2g", 0, 0.5, 0.2506], ["Ni", "1a", 0, 0, 0], ["Ni", "1b", 0.5, 0.5, 0], ["Ni", "2g", 0, 0.5, 0.6412], ["Rh", "1c", 0.5, 0.5, 0.5], ["Ge", "1d", 0, 0, 0.5], ["Ge", "2g", 0, 0.5, 0.8721]], "relaxed_in": "r²SCAN", "starting_structure": "a calculated one from the Alexandria database"}, "values": {"mean_charges_e": {"Y": 1.76, "Ni": -0.43, "Rh": -0.66, "Ge": -0.38}, "charges_of_unlike_sites_e": {"Ni1": -0.34, "Ni2": -0.34, "Ni3": -0.53, "Ge1": -0.2, "Ge2": -0.47}, "mean_basin_volumes_Å3": {"Y": 14.8, "Ni": 14.2, "Rh": 18.5, "Ge": 17.4}}, "ground_state": {"method": "r²SCAN", "program": "our DFT code", "energy_above_hull_meV_per_atom": 70, "magnetic_order": "none"}, "run_times": {"this_property": ["Our DFT code, r²SCAN single point with Bader charges (10 atoms, 588 k-points): 50 s on 4 vCPUs (AMD EPYC)."]}}